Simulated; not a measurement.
{"formula": "Na3Y3ZrS8", "space_group": "R-3m", "property": "orbital make-up of the electronic states", "method": {"name": "r²SCAN, with Löwdin's projections of the states", "program": "our DFT code", "known_error": "In our tests on 61 crystals, our DFT code and VASP agreed within 0.05 eV on a centre and 1 point on a share nine times in ten, but another choice of orbitals often changes a share by 10 to 60% of itself, and typically moves a centre by 0.1 eV, or by 0.3 for an early metal's d and 0.7 for a metal's p."}, "notes": ["Our DFT code projects the states on free atoms' orbitals, made orthogonal by Löwdin's method, and our own script averages over energy, so counts and shares are approximate.", "A shell's centre is the mean energy of the middle 80% of its filled states, over all its element's atoms, and its marks are the means around their 10% and 90% points. Its count includes its share of the bonds, so a formally empty shell has one too.", "Energies are from the valence-band top, and states are counted down to −17 eV. A shell may have gaps between its marks, so its centre is a mean and needn't be a level. Weight in a distant band can pull a mark far out, and the centre too.", "The shares of the highest filled and the lowest empty state are means over any states that are degenerate with them. Those within 0.3 eV can differ, since a flatter band nearby can outweigh that state.", "The rest of the states lies in shells that aren't named, such as most elements' outer s, or in no orbital, as between the atoms. Most metals' empty p shells aren't projected on, so their neighbours' counts and shares take in part of that weight.", "The d shell of Y is wide enough to take in part of the neighbours' states, so its weight in the filled states can be too high.", "The remaining notes are on the crystal's structure and ground state.", "The gap in r²SCAN is typically 20 to 30% too narrow, by our tests."], "structure": {"cell": {"a": 7.848, "c": 19.983}, "sites": [["Na", "9d", 0.5, 0, 0.5], ["Y", "9e", 0.5, 0, 0], ["Zr", "3a", 0, 0, 0], ["S", "6c", 0, 0, 0.2571], ["S", "18h", 0.1583, 0.8417, 0.0729]], "relaxed_in": "r²SCAN", "starting_structure": "a calculated one from the Alexandria database"}, "values": {"filled_shells": {"Y 4d": {"electrons_per_atom": 1.7, "centre_eV": null, "lower_mark_eV": null, "upper_mark_eV": -1.1}, "Zr 4d": {"electrons_per_atom": 2.5, "centre_eV": null, "lower_mark_eV": null, "upper_mark_eV": -1.5}, "S 3p": {"electrons_per_atom": 4.9, "centre_eV": -1.63, "lower_mark_eV": -2.8, "upper_mark_eV": -0.5}}, "shares_within_0.3_eV_of_the_valence_band_top_percent": {"S 3p": 96, "Y 4d": 1, "the rest": 2}, "shares_within_0.3_eV_of_the_conduction_band_bottom_percent": {"Zr 4d": 48, "Y 4d": 31, "S 3p": 12, "the rest": 9}, "shares_of_the_highest_filled_state_percent": {"S 3p": 99, "the rest": 1}, "shares_of_the_lowest_empty_state_percent": {"Zr 4d": 43, "Y 4d": 38, "S 3p": 12, "the rest": 7}}, "ground_state": {"method": "r²SCAN", "program": "our DFT code", "energy_above_hull_meV_per_atom": 0, "magnetic_order": "none"}, "notes_on_the_results": {"notes": ["Part of Y 4d lies far down, among the s bands, which pull its lower mark down to −11.3 eV, and can pull its centre too, which comes out at −3.01 eV, so neither is given as a value.", "Part of Zr 4d lies far down, among the s bands, which pull its lower mark down to −9.1 eV, and can pull its centre too, which comes out at −2.77 eV, so neither is given as a value."]}, "run_times": {"this_property": ["Our DFT code, r²SCAN single point with density of states (15 atoms, 4×4×4 k-mesh, 9×9×9 k-mesh for the density of states): 12 s on 16 vCPUs (AMD EPYC)."]}}